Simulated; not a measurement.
{"formula": "Cr2Rh3Pt4", "space_group": "C2/m", "property": "plasma frequency and Fermi velocity", "method": {"name": "r²SCAN", "program": "The DFT code and BoltzTraP2 26.3.1", "known_error": "In our tests on 28 metals, its plasma frequencies missed the measured ones by 13% in the median and were mostly too high, most of all in the magnets Fe and FeSn, at 1.7 and 2.6 times the measured."}, "notes": ["BoltzTraP2 interpolated the bands from 13376 irreducible k-points. The sums over the Fermi surface are at 300 K, without spin–orbit coupling. The plasma frequency is Drude's, unscreened. All electrons are taken to have one mean free path λ, which isn't calculated. Correlations that make electrons heavier are left out.", "These are the figures of the magnetic order that is given, and can change much with that order.", "The remaining notes are on the crystal's structure and ground state.", "r²SCAN puts the magnetic metals Cr, Fe and Co too low in energy beside many of their compounds, so one that has been made can seem unstable, most of all where that element is among its competing phases.", "r²SCAN can give a metal moments that are too large, or that the real one lacks, and can choose the wrong order."], "values": {"plasma_frequency_eV": 3.05, "rms_fermi_velocity_1e5_m_per_s": 2.15, "resistivity_times_mean_free_path_1e-16_ohm_m2": 12.6, "lowest_plasma_frequency_eV": 2.93, "highest_plasma_frequency_eV": 3.18, "resistivity_times_mean_free_path_along_best_axis_1e-16_ohm_m2": 11.3, "resistivity_times_mean_free_path_along_worst_axis_1e-16_ohm_m2": 13.7}, "structure": {"cell": {"a": 8.637, "b": 3.859, "c": 8.169, "beta": 108.57}, "sites": [["Cr", "4i", 0.3336, 0, 0.7755], ["Rh", "2a", 0, 0, 0], ["Rh", "4i", 0.3327, 0, 0.4524], ["Pt", "4i", 0.003, 0, 0.6701], ["Pt", "4i", 0.3324, 0, 0.1096]], "relaxed_in": "r²SCAN", "starting_structure": "a calculated one from the Alexandria database"}, "ground_state": {"method": "r²SCAN", "program": "dft", "energy_above_hull_meV_per_atom": 47, "magnetic_order": "antiferromagnetic"}, "notes_on_the_results": {"notes": ["The plasma frequency is 3.18 eV along b, 3.05 at 5° from c and 2.93 at 5° from the normal to the bc plane, with a root mean square of 3.05. On their own k-mesh, these sums have 1.10 states per eV and atom at the Fermi level.", "The resistivity times λ is 11.3 × 10⁻¹⁶ Ω m² along b, 13.2 at 3° from c and 13.7 at 3° from the normal to the bc plane, with a harmonic mean of 12.6."]}, "run_times": {"this_property": ["r²SCAN single point with band energies, 78 runs (18 atoms, 350 k-points, spin-polarised): from 48 s (bands at 88 k-points) to 3.1 min (bands at 311 k-points) on 16 vCPUs, summing to 1.7 h.", "BoltzTraP2, band interpolation and Boltzmann transport, 4 runs (18 atoms): from 5 s (30 bands, 88 irreducible k-points) to 27 s (34 bands, 1,647 irreducible k-points) on 4 vCPUs (AMD EPYC), summing to 50 s.", "BoltzTraP2, band interpolation and Boltzmann transport, 2 runs (18 atoms, 34 bands): 66 s (4,663 irreducible k-points) and 11 min (13,376 irreducible k-points) on 32 vCPUs (Intel Xeon).", "Together these used 34 vCPU-hours."]}}